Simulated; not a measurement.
{"formula": "CdSnAs2", "space_group": "I-42d", "property": "sound speeds, the Debye temperature, and rough estimates of the thermal conductivity", "method": {"name": "Christoffel's equation for sound, starting from the crystal as relaxed in r²SCAN+D3", "program": "dft", "run_in": "r²SCAN+D3", "by_quantity": ["Debye temperature, longitudinal speed of sound, transverse speed of sound: r²SCAN+D3, from the elastic constants"], "in_general": "The elastic constants, from strained cells in the ground state's own method, give the speeds and the Debye temperature. Cahill's model gives the conductivity of a glass, and Slack's formula a rough one for the crystal, with no scattering calculated and the anharmonicity guessed from Poisson's ratio. In our test on 51 measured crystals, with r²SCAN's elastic constants, Slack's was typically off by a factor of 2.6, either way. The ground state's own program gives the stresses. Our own scripts fit the elastic constants to them, and apply the published formulas."}, "values": {"longitudinal_sound_speed_of_a_polycrystal_in_km/s": 4.03, "shear_sound_speed_of_a_polycrystal_in_km/s": 2.13, "Debye_mean_of_the_sound_speeds_in_km/s": 2.36, "highest_sound_speed_in_any_direction_in_km/s": 4.3, "lowest_sound_speed_in_any_direction_in_km/s": 1.67, "acoustic_impedance_of_a_polycrystal_in_MRayl": 22.8, "Debye_temperature_from_the_elastic_constants_in_K": 232, "least_lattice_thermal_conductivity_at_300_K_by_Cahill's_model_in_W/(m_K)": 0.48, "lattice_thermal_conductivity_at_300_K_by_Slack's_formula_in_W/(m_K)": null}, "structure": {"cell": {"a": 6.112, "c": 11.959}, "sites": [["Cd", "4a", 0, 0, 0], ["Sn", "4b", 0, 0, 0.5], ["As", "8d", 0.254, 0.25, 0.125]], "relaxed_in": "r²SCAN+D3", "starting_structure": "a calculated one from the Materials Project"}, "notes_on_the_results": {"notes": ["Sound, from the elastic constants by the DFT code's r²SCAN+D3: in a polycrystal 4.03 km/s lengthwise and 2.13 in shear, from a bulk modulus of 57.5 GPa, a shear modulus of 25.8 GPa and a density of 5.67 g/cm³. Its acoustic impedance is 22.8 MRayl.", "The three waves' speeds in km/s are 3.75, 2.51 and 2.47 along a; 3.70, 2.51 and 2.51 along c. Over all directions they range from 1.67 to 4.30.", "Debye temperature: 232 K, from a mean speed of 2.36 km/s, which is over the single crystal's directions and weights the slowest waves most.", "Cahill's model gives 0.48 W/(m K) at 300 K for the conductivity that its lattice would have as a glass, which is roughly the least that it could have.", "In r²SCAN+D3 it is a metal, whose electrons carry and scatter heat, so Slack's estimate is left out."]}, "run_times": {"this_calculation": ["r²SCAN+D3 relaxation in a fixed cell for the elastic constants, 4 runs (8 atoms, 11×11×11 k-mesh): from 97 s to 2.8 min (both of those: 5 steps) on 16 vCPUs (AMD EPYC), summing to 8.9 min."]}}